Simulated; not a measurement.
{"formula": "LiZn(CO3)(OH)", "space_group": "Pmn2_1", "property": "point defect", "of": {"defect": "Al on Zn's site"}, "method": {"name": "DD-RSH-CAM supercell at one k-point, with the atoms held where r²SCAN left them after a search in PBEsol, and corrected for its size", "program": "VASP 6.6.1, with our DFT code for the band gap and the permittivities, and pydefect 0.10.1 for the correction", "known_error": "Seventeen donors' levels were 0.19 eV from measured ones on average, but the six deeper than 0.1 eV were 0.4 off and the worst 1.7."}, "notes": ["Charges from +1 to −1 were calculated, in a supercell of 96 atoms whose images lie 10.6 Å apart. There, at one mean-value k-point, away from Γ, VASP relaxed twelve defect structures with PBEsol, and then, with r²SCAN, the best at each charge that the defect held. A relaxation stops, often at its first step in the second functional, once it is predicted to gain under 4 meV more in the first or 8 meV in the second, and that gain is counted. One that runs out of steps may have up to 50 meV left. The size correction (after Kumagai and Oba) uses a static permittivity of 4.6 to 7.7 by axis.", "Only the nearest neighbours are listed, so longer bonds may be left out.", "In our tests on nine oxides of Zn, Cd or main-group metals, DD-RSH-CAM's gap was always wider than the measured one, by 0.7 eV on average. So this gap may be too wide, and levels may lie nearer one edge or both than is given.", "The remaining notes are on the crystal's structure and ground state.", "The gap in r²SCAN is typically 20 to 30% too narrow, by our tests."], "caution": "Some of these results are doubtful; see the notes after them.", "values": {"host_band_gap_eV": 9.03, "stable_charges": [1, -1], "further_charges_may_be_stable": true, "transition_levels": [{"charges": "+1/-1", "above_valence_band_eV": 7.43, "below_conduction_band_eV": 1.59}]}, "structure": {"cell": {"a": 3.305, "b": 5.292, "c": 9.531}, "sites": [["Li", "2a", 0, 0.1668, 0], ["Zn", "2a", 0, 0.4295, 0.338], ["H", "2a", 0, 0.6283, 0.029], ["C", "2a", 0, 0.9413, 0.2715], ["O", "2a", 0, 0.1485, 0.1996], ["O", "2a", 0, 0.5258, 0.9436], ["O", "2a", 0, 0.728, 0.2079], ["O", "2a", 0, 0.9549, 0.4061]], "relaxed_in": "r²SCAN", "starting_structure": "a calculated one from the Open Quantum Materials Database"}, "ground_state": {"method": "r²SCAN", "program": "our DFT code", "energy_above_hull_meV_per_atom": 0, "magnetic_order": "none"}, "notes_on_the_results": {"notes": ["VASP then ran DD-RSH-CAM on three of the defect's structures and on the perfect cell, with the atoms held. Those are the states that were stable in r²SCAN or might become so, and the hybrid hasn't tested any other charge. The valence-band top is the perfect cell's highest level, moved by r²SCAN's step from its k-point to the true top, and the gap of 9.0 eV is DD-RSH-CAM's by our DFT code. DD-RSH-CAM's share of exact exchange falls from 100% at short range to 40% at long range, which is the inverse of the crystal's electronic permittivity, and is half way between at 0.3 Å.", "As the Fermi level rises through the gap, the defect's charge goes from +1 to −1. (+1/−1) lies 7.43 eV above the valence-band top and 1.59 eV below the conduction-band bottom. It takes more than one electron at once, but there the charge 0 lies 0.04 eV higher, so near that a negative U isn't shown.", "Counting from the valence-band top, the study from r²SCAN's energies, in HSE06's gap of 5.9 eV, has (+1/0) at 3.85 eV. That puts (+1/0) 2.07 eV below HSE06's conduction-band bottom. That study's energy at a charge of 0 isn't plain r²SCAN's, whose self-interaction tends to spread a carrier. The trapped electron's energy is taken from its orbital, as calculated in the same structure without that carrier.", "At a charge of +1, it has 4 O at 1.78 to 1.84 Å, where Zn had 4 O at 1.95 to 2.01 Å. At a charge of −1, it has 4 O at 1.82 to 1.96 Å, where Zn had 4 O at 1.95 to 2.01 Å, and lies 0.3 Å off the site, and one O atom has moved 1.6 Å off its site.", "At a charge of 0, DD-RSH-CAM leaves a force of 0.8 eV/Å, net of any in the perfect cell, on an atom of a localised state that misses being stable by 0.04 eV, so that state might gain up to some tenths of an eV by relaxing. With self-interaction taken out, the study in r²SCAN traps an electron 2.07 eV from the conduction-band bottom, at a charge of 0. Methods can differ by half an eV or more on such a carrier, even on one structure.", "No starting structure put a second electron into the first one's distortion, so a state with two may lie lower than any here, which would deepen its level or add one."]}, "run_times": {"this_property": ["Our DFT code, r²SCAN DFPT permittivity and Born charges with their ground state (16 atoms, 60 k-points, further k-points of its own for the field's response): 11 s on 16 vCPUs (AMD EPYC).", "Our DFT code, RPA@r²SCAN dielectric matrix at one q-point with its ground state (16 atoms, 4 k-points, 695 empty bands, 150 eV screening cutoff): 10 s on 16 vCPUs (AMD EPYC).", "Our DFT code, DD-RSH-CAM single point (16 atoms, 30 k-points): 24 s on 16 vCPUs (AMD EPYC).", "Our DFT code, DD-RSH-CAM's screened stand-in single point with band energies (16 atoms, 30 k-points, bands at 3 k-points): 45 s on 16 vCPUs (Intel Xeon).", "Our DFT code, r²SCAN single point (16 atoms, 60 k-points): 9 s on 4 vCPUs (Intel Xeon).", "Our DFT code, HSE06 single point with band energies (16 atoms, 30 k-points, bands at 3 k-points): 36 s on 16 vCPUs (AMD EPYC).", "Our DFT code, r²SCAN single point with band energies (16 atoms, 150 k-points, bands at 4 k-points): 14 s on 4 vCPUs (Intel Xeon).", "Our DFT code, r²SCAN DFPT Γ-point phonons, permittivity and Born charges with their ground state (16 atoms, 60 k-points, further k-points of its own for the field's response): 35 s on 16 vCPUs (AMD EPYC).", "pydefect, finite-size charge corrections, 19 runs: 2 to 3 s each on 4 vCPUs, summing to 43 s.", "Its runs, timed or not, include those on the perfect crystal, and the semilocal search for the defect's structures."]}}